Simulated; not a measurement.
{"material": "amorphous SiO₂/largely crystalline HfO₂ with an oxide layer of 75% P and 25% Sr", "family": "dipole layers between amorphous silica and largely crystalline hafnia", "design": {"dopant": "Sr", "codopant": "P", "share": 75}, "added_cations_1e14_per_cm2": {"P": 5.44, "Sr": 1.81}, "method": "Learned potentials made this structure. NEP89 quenched the two films, and PET-MAD relaxed them, and then, with every mass set to 25 u, melted the middle of the stack at 5000 K, held it at 3200 K for 4.5 ps, cooled it to 1400 K in 9 ps and then to 100 K, and relaxed it. r²SCAN at 500 eV (PAW, Γ point, dipole correction) then relaxed it for up to 12 steps, towards 0.12 eV/Å. Atoms tagged 0 stayed where the potentials put them, and those tagged 2 moved as one body. The undoped stacks' and crystalline oxides' values were calculated beforehand in the DFT code, with the same PAW files. A threshold shift is the vacuum step of a blank, which is the same stack with a layer of HfO₂, less this stack's. In trials with P alone, no chain of bonds joined the silica to the hafnia in 3 of 16 cells. The shift of such a cell is that of two separate faces with the oxide between them, and not of a bonded gate stack.", "check_against_measurements": "This method missed its check: for six elements, differences between mean shifts were 0.32 V off, where 0.25 was allowed and predicting no change gives 0.44. That supports a large change's direction, and not its size. The other quantities are unchecked. No measured shift was compared for P. Measured with Sr alone, in other stacks: the most negative of five caps of unknown dose (Kirsch et al., Applied Physics Letters, 2008), whose shifts were 0.25 to 0.6 V in size (Sivasubramani et al., VLSI Symposium 2007).", "limits": "There is no silicon channel, gate metal or fixed charge, and the layer was put at the interface by hand. The potentials have no explicit long-range electrostatics. PET-MAD's energies favour large dipoles more than r²SCAN's do, so it probably exaggerates differences between layers. The slab's free faces can set its gap. The melt's height is fixed by an assumed volume for each oxide, which the added thickness mostly repeats.", "note": "This is one small glass. Its step scatters from glass to glass by 0.6 to 1.2 V, depending on the layer, so only the mean of many is a prediction. A state's shares are as the DFT code divides it among the atoms, and another division would give other shares.", "zero_of_the_shifts": "The blank only adds HfO₂ to HfO₂, which should shift nothing, yet its vacuum step lies 0.26 ± 0.05 V from that of the stack with no layer, for an unknown cause. So the zero of these shifts is unsure by about that much, and those from the blank were mostly more negative than the measured ones.", "threshold_shift_of_all_cells_V": {"mean": -0.526, "standard_error": 0.096, "cells": 126, "mean_from_the_stack_with_no_layer": -0.262}, "r2SCAN": {"vacuum_step_hafnia_less_silica_eV": 0.205, "slab_gap_eV": 3.392, "highest_filled_state_shares": {"O": 0.94, "Si": 0.0, "Hf": 0.06, "P": 0.0, "Sr": 0.0}, "lowest_empty_state_shares": {"O": 0.66, "Si": 0.33, "Hf": 0.0, "P": 0.0, "Sr": 0.01}, "threshold_shift_V": -2.208, "largest_force_left_eV_per_angstrom": 0.078, "dopants": {"P": {"effective_coordination_number": 3.87, "oxygen_bond_angstrom": 1.532, "share_of_its_oxygens_on_Si": 0.14, "share_of_its_oxygens_on_Hf": 0.48}, "Sr": {"effective_coordination_number": 4.29, "oxygen_bond_angstrom": 2.442, "share_of_its_oxygens_on_Si": 0.0, "share_of_its_oxygens_on_Hf": 0.44}}, "Si_O_Si_bridges": 46, "oxygens_on_one_Si": 4, "O_O_bonds": 0}, "structure_from_the_learned_potentials": {"cell_angstrom": [10.5, 10.5, 31.0], "elements": "O O Si O Si Si Si O O O O Si O O O O O O O Si O Si O Si O Si Si O O Si O Si O O O O O Si O O Si O Si Si O O Si O O O O Si Si O O O Si O Si O O O O O O O O Si O Si Si O Hf O O Hf O Hf O O Hf O Hf O O O O O Hf Hf O O Hf O O O O Hf O O Hf O O O O O O O Hf Hf O O O O Hf O Hf O Hf Hf O O Hf Hf Hf O O Hf O O Hf O Hf O O O O Hf O Hf O O O O P O O O O O O Sr O O P O O O P O Sr O O P P O O P O", "tags": "0111000110110110100101010110110110111100010001011111101100011000100111012211111112222121122112112121121111221221212222211222112122222111221121211111111111111111111111111", "positions_angstrom": [[1.367, 3.552, 9.382], [9.633, 5.074, 12.054], [6.74, 5.085, 9.984], [3.265, 3.733, 14.189], [2.68, 0.043, 7.587], [1.785, 3.06, 7.886], [7.221, 2.867, 6.271], [4.156, 10.411, 12.817], [10.305, 10.177, 11.899], [1.906, 1.447, 7.819], [5.397, 0.433, 10.667], [3.976, 8.781, 12.639], [5.672, 4.278, 8.974], [9.542, 10.157, 16.27], [5.19, 7.771, 13.141], [3.459, 10.0, 8.933], [2.536, 3.153, 16.454], [0.466, 3.497, 6.96], [2.461, 7.602, 8.912], [10.171, 3.613, 12.546], [6.526, 1.433, 5.869], [1.665, 7.275, 13.092], [8.234, 2.994, 7.623], [6.811, 10.155, 10.796], [9.153, 5.465, 6.893], [6.468, 7.316, 12.158], [6.299, 3.642, 12.636], [6.089, 9.77, 7.103], [5.32, 2.33, 12.476], [4.441, 1.171, 11.742], [8.081, 5.749, 9.211], [0.113, 8.791, 11.146], [1.196, 3.429, 12.067], [5.876, 3.805, 6.484], [7.79, 0.596, 11.621], [9.418, 7.697, 11.323], [6.136, 6.345, 10.882], [2.224, 3.229, 10.838], [10.291, 7.312, 8.206], [7.688, 7.738, 7.681], [4.943, 3.433, 7.794], [6.804, 8.776, 11.596], [8.811, 6.591, 8.014], [9.366, 3.856, 6.74], [3.839, 0.305, 6.439], [3.832, 8.443, 11.072], [5.399, 0.698, 6.836], [2.597, 5.955, 13.144], [7.774, 6.734, 12.999], [5.238, 4.859, 13.035], [2.719, 8.423, 13.655], [9.348, 6.6, 12.536], [8.574, 3.397, 15.012], [5.242, 8.067, 8.893], [7.019, 4.004, 11.211], [9.958, 3.529, 14.14], [3.756, 8.474, 9.465], [8.5, 3.417, 5.351], [6.584, 8.789, 8.271], [3.077, 1.801, 11.036], [0.112, 6.966, 13.604], [1.533, 9.385, 7.29], [3.312, 3.668, 7.584], [7.314, 9.8, 9.32], [3.376, 4.294, 11.333], [0.505, 9.265, 9.683], [5.182, 1.82, 8.026], [9.203, 0.773, 12.337], [8.596, 4.375, 16.248], [3.619, 4.732, 12.891], [1.046, 8.33, 8.469], [1.382, 7.916, 11.64], [8.37, 9.69, 24.115], [4.872, 0.626, 25.642], [4.904, 6.953, 21.694], [1.079, 0.439, 19.903], [1.436, 9.426, 21.577], [4.607, 5.412, 20.353], [8.387, 9.462, 22.009], [3.004, 6.536, 20.012], [9.893, 3.031, 21.458], [10.118, 5.558, 23.833], [1.366, 4.439, 24.119], [3.12, 0.302, 23.83], [3.119, 5.55, 23.824], [9.423, 1.703, 19.391], [10.12, 0.308, 23.822], [3.086, 4.03, 20.515], [1.298, 5.404, 20.288], [6.62, 7.026, 25.215], [1.368, 0.624, 25.643], [9.936, 9.62, 19.853], [4.97, 0.214, 20.364], [1.366, 3.066, 25.593], [4.364, 0.069, 18.153], [0.142, 6.956, 19.675], [4.865, 3.068, 25.597], [8.979, 3.41, 18.136], [3.118, 3.024, 23.637], [3.821, 8.893, 19.733], [6.64, 2.788, 21.639], [8.367, 5.878, 25.649], [4.809, 9.499, 22.006], [1.108, 4.175, 22.004], [1.351, 6.862, 21.891], [0.943, 1.655, 21.495], [10.119, 8.281, 23.636], [6.619, 8.279, 23.632], [6.724, 7.969, 21.501], [10.12, 7.028, 25.221], [4.87, 5.877, 25.638], [5.3, 4.328, 21.888], [10.12, 3.032, 23.635], [10.208, 4.086, 19.743], [3.12, 7.023, 25.212], [3.12, 8.276, 23.628], [10.121, 1.774, 25.217], [6.621, 0.307, 23.825], [6.62, 1.772, 25.22], [2.88, 2.466, 21.622], [8.389, 1.602, 21.858], [8.371, 0.625, 25.643], [1.369, 9.69, 24.114], [3.12, 1.773, 25.221], [10.161, 8.004, 21.358], [4.836, 1.755, 21.81], [8.369, 8.32, 25.588], [3.061, 8.008, 21.508], [4.869, 8.318, 25.586], [8.372, 3.066, 25.59], [4.869, 4.435, 24.118], [6.62, 5.554, 23.827], [8.37, 4.442, 24.12], [1.849, 4.675, 18.278], [6.672, 9.429, 20.07], [8.404, 7.007, 21.421], [1.372, 8.318, 25.587], [4.871, 9.689, 24.114], [6.593, 1.505, 20.006], [8.242, 0.242, 20.397], [1.372, 5.877, 25.644], [3.026, 0.816, 20.421], [6.614, 3.028, 23.639], [6.24, 6.59, 19.528], [5.768, 4.122, 17.442], [8.527, 1.92, 15.798], [6.31, 5.594, 17.208], [9.5, 2.294, 11.911], [1.794, 2.097, 18.644], [6.809, 3.057, 17.567], [8.242, 4.124, 21.974], [4.961, 9.935, 15.752], [1.891, 9.7, 18.389], [4.194, 1.667, 15.299], [3.734, 3.045, 15.504], [0.197, 3.184, 17.106], [7.353, 3.457, 13.867], [4.887, 3.973, 16.1], [1.57, 3.292, 17.756], [7.974, 7.404, 17.828], [10.252, 8.27, 17.695], [8.058, 5.063, 18.892], [7.2, 10.322, 15.296], [8.585, 0.384, 15.386], [7.242, 6.25, 18.394], [3.638, 8.388, 17.156], [9.175, 0.529, 13.928], [3.412, 9.341, 18.293], [4.871, 4.187, 18.643]]}, "structure_after_r2SCAN": {"cell_angstrom": [10.5, 10.5, 31.0], "elements": "O O Si O Si Si Si O O O O Si O O O O O O O Si O Si O Si O Si Si O O Si O Si O O O O O Si O O Si O Si Si O O Si O O O O Si Si O O O Si O Si O O O O O O O O Si O Si Si O Hf O O Hf O Hf O O Hf O Hf O O O O O Hf Hf O O Hf O O O O Hf O O Hf O O O O O O O Hf Hf O O O O Hf O Hf O Hf Hf O O Hf Hf Hf O O Hf O O Hf O Hf O O O O Hf O Hf O O O O P O O O O O O Sr O O P O O O P O Sr O O P P O O P O", "tags": "0111000110110110100101010110110110111100010001011111101100011000100111012211111112222121122112112121121111221221212222211222112122222111221121211111111111111111111111111", "positions_angstrom": [[1.367, 3.552, 9.382], [9.621, 5.24, 11.916], [6.718, 5.124, 9.973], [2.972, 3.748, 13.996], [2.68, 0.043, 7.587], [1.785, 3.06, 7.886], [7.221, 2.867, 6.271], [4.084, 10.421, 12.764], [10.239, 10.369, 11.825], [1.906, 1.447, 7.819], [5.327, 0.459, 10.613], [3.937, 8.786, 12.64], [5.672, 4.278, 8.974], [9.084, 10.401, 16.158], [5.143, 7.77, 13.122], [3.459, 10.0, 8.933], [2.009, 3.253, 16.211], [0.466, 3.497, 6.96], [2.461, 7.602, 8.912], [10.064, 3.759, 12.452], [6.526, 1.433, 5.869], [1.592, 7.374, 13.105], [8.234, 2.994, 7.623], [6.752, 10.207, 10.771], [9.153, 5.465, 6.893], [6.426, 7.374, 12.149], [6.122, 3.691, 12.547], [6.089, 9.77, 7.103], [5.188, 2.362, 12.402], [4.352, 1.17, 11.698], [8.081, 5.749, 9.211], [0.053, 8.941, 11.162], [1.098, 3.475, 12.034], [5.876, 3.805, 6.484], [7.718, 0.694, 11.54], [9.351, 7.86, 11.338], [6.14, 6.403, 10.855], [2.148, 3.23, 10.838], [10.291, 7.312, 8.206], [7.688, 7.738, 7.681], [4.943, 3.433, 7.794], [6.722, 8.851, 11.604], [8.811, 6.591, 8.014], [9.366, 3.856, 6.74], [3.839, 0.305, 6.439], [3.798, 8.427, 11.067], [5.399, 0.698, 6.836], [2.474, 6.034, 13.019], [7.734, 6.81, 12.985], [5.072, 4.899, 12.967], [2.698, 8.449, 13.68], [9.3, 6.719, 12.511], [8.351, 3.65, 14.866], [5.242, 8.067, 8.893], [6.927, 4.031, 11.169], [9.764, 3.742, 14.03], [3.756, 8.474, 9.465], [8.5, 3.417, 5.351], [6.584, 8.789, 8.271], [2.976, 1.796, 11.013], [0.036, 7.069, 13.603], [1.533, 9.385, 7.29], [3.312, 3.668, 7.584], [7.314, 9.8, 9.32], [3.277, 4.33, 11.248], [0.505, 9.265, 9.683], [5.182, 1.82, 8.026], [9.116, 0.96, 12.245], [8.173, 4.732, 15.988], [3.461, 4.784, 12.808], [1.046, 8.33, 8.469], [1.314, 8.096, 11.696], [7.621, 10.089, 23.816], [4.123, 1.024, 25.343], [4.176, 7.324, 21.39], [0.364, 0.747, 19.67], [0.696, 9.776, 21.29], [3.914, 5.78, 20.06], [7.623, 9.85, 21.707], [2.303, 6.9, 19.705], [9.177, 3.399, 21.209], [9.368, 5.957, 23.535], [0.616, 4.838, 23.82], [2.371, 0.701, 23.532], [2.369, 5.948, 23.525], [8.736, 2.036, 19.08], [9.371, 0.706, 23.524], [2.399, 4.393, 20.237], [0.636, 5.757, 20.031], [5.871, 7.424, 24.917], [0.619, 1.023, 25.344], [9.211, 9.933, 19.58], [4.243, 0.598, 20.098], [0.616, 3.465, 25.294], [3.659, 0.454, 17.932], [-0.592, 7.254, 19.43], [4.116, 3.466, 25.298], [8.452, 3.759, 17.893], [2.368, 3.422, 23.338], [3.115, 9.243, 19.462], [5.914, 3.177, 21.343], [7.618, 6.277, 25.35], [4.11, 9.866, 21.712], [0.406, 4.536, 21.721], [0.639, 7.21, 21.61], [0.202, 2.008, 21.217], [9.369, 8.68, 23.337], [5.87, 8.678, 23.334], [5.979, 8.372, 21.216], [9.37, 7.427, 24.922], [4.12, 6.275, 25.339], [4.587, 4.726, 21.597], [9.371, 3.43, 23.336], [9.61, 4.411, 19.458], [2.371, 7.422, 24.913], [2.37, 8.674, 23.329], [9.372, 2.173, 24.918], [5.872, 0.705, 23.526], [5.871, 2.171, 24.922], [2.148, 2.827, 21.343], [7.666, 1.983, 21.546], [7.621, 1.023, 25.344], [0.62, 10.088, 23.816], [2.37, 2.171, 24.922], [9.414, 8.349, 21.092], [4.106, 2.149, 21.519], [7.62, 8.718, 25.29], [2.34, 8.359, 21.228], [4.119, 8.716, 25.287], [7.622, 3.465, 25.292], [4.12, 4.834, 23.819], [5.871, 5.953, 23.528], [7.62, 4.84, 23.822], [1.343, 4.98, 17.946], [5.946, 9.794, 19.733], [7.652, 7.391, 21.139], [0.622, 8.717, 25.288], [4.121, 10.088, 23.816], [5.87, 1.868, 19.722], [7.517, 0.607, 20.094], [0.622, 6.276, 25.346], [2.294, 1.123, 20.221], [5.865, 3.426, 23.341], [5.56, 6.925, 19.211], [5.261, 4.357, 17.272], [8.235, 2.197, 15.672], [5.694, 5.843, 16.946], [9.375, 2.473, 11.767], [1.181, 2.43, 18.46], [6.355, 3.34, 17.31], [7.521, 4.504, 21.652], [4.779, 10.149, 15.859], [1.197, 10.042, 18.115], [3.81, 1.76, 15.242], [3.289, 3.122, 15.385], [-0.329, 3.486, 16.842], [7.19, 3.542, 13.718], [4.338, 4.136, 15.991], [1.033, 3.578, 17.505], [7.231, 7.778, 17.475], [9.615, 8.487, 17.472], [7.487, 5.468, 18.593], [6.888, 10.7, 14.908], [8.27, 0.688, 15.2], [6.592, 6.595, 18.109], [3.007, 8.779, 16.894], [9.077, 0.82, 13.842], [2.713, 9.71, 18.032], [4.438, 4.389, 18.527]]}, "run_times": ["melt and quench of 2 cells with the learned potential PET-MAD, 64 runs (169 atoms): 3,320 to 8,867 s each on 4 vCPUs (AMD EPYC).", "r²SCAN relaxation, 127 runs (169 atoms): 142 to 1,340 s each on 16 vCPUs (AMD EPYC, Intel Xeon).", "HSE06 single point, 4 runs (169 atoms): 420 to 1,516 s each on 16 vCPUs (AMD EPYC, Intel Xeon)."]}